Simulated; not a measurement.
{"formula": "PtS2", "space_group": "R-3m", "property": "point defect", "of": {"defect": "As on S's site"}, "method": {"name": "r²SCAN+rVV10 supercell at one k-point, searched from several starting structures in PBEsol, corrected for its size, and set against HSE06's band edges", "program": "VASP 6.6.1, with our DFT code for the band edges and the permittivity, and pydefect 0.10.1 for the correction", "known_error": "Twenty-four acceptors' levels were 0.26 eV from measured ones on average, and mostly too deep; formation energies were 0.5 eV off for Schottky and Frenkel pairs, nearly all in halides, and a like calculation of neutral oxygen vacancies was 0.8 eV off."}, "notes": ["Charges from +1 to −1 were calculated, in a supercell of 48 atoms whose images lie 10.2 Å apart. There, at one mean-value k-point, away from Γ, VASP relaxed seven defect structures with PBEsol, and then, with r²SCAN+rVV10, the best at each charge that the defect held. A relaxation stops, often at its first step in the second functional, once it is predicted to gain under 4 meV more in the first or 8 meV in the second, and that gain is counted. One that runs out of steps may have up to 50 meV left. The size correction (after Kumagai and Oba) uses a static permittivity of 4.1 to 13.3 by axis.", "This method has missed carriers that trap themselves on low-spin Co in its oxides, so it may miss one on Pt here, and a level near a band edge may in truth be deeper.", "Only the nearest neighbours are listed, so longer bonds may be left out.", "The remaining notes are on the crystal's structure and ground state.", "The gap in r²SCAN+rVV10 is typically 20 to 30% too narrow, by our tests."], "caution": "Some of these results are doubtful; see the notes after them.", "values": {"host_band_gap_eV": 2.07, "stable_charges": [0, -1], "further_charges_may_be_stable": true, "transition_levels": [{"charges": "0/-1", "above_valence_band_eV": 0.87, "below_conduction_band_eV": 1.2}], "formation_energy_with_fermi_level_at_valence_band_top_eV": {"0": 1.38, "-1": 2.25}, "formation_energy_with_fermi_level_in_mid_gap_eV": 1.21, "growth_for_these_energies": {"favours_the_defect": "most", "chemical_potentials_from_elements_at_0_K_eV": {"As": -0.35, "S": -0.06}, "in_equilibrium_with": ["solid PtAs₂ from the Materials Project"]}, "unpaired_electrons": {"0": 1, "-1": 0}, "capture_of_a_carrier": {"charge_before": 0, "captures": "electron", "zero_phonon_line_eV": 1.2, "relaxation_energy_eV": 0.11, "mean_phonon_energy_meV": 22, "huang_rhys_factor": 4.9, "classical_barrier_to_nonradiative_capture_eV": 2.73, "emission_peak_if_radiative_eV": 1.09, "emission_width_at_300_K_eV": 0.18}}, "structure": {"cell": {"a": 3.523, "c": 18.561}, "sites": [["Pt", "3a", 0, 0, 0], ["S", "6c", 0, 0, 0.4005]], "relaxed_in": "r²SCAN+rVV10", "starting_structure": "a calculated one from the Alexandria database"}, "ground_state": {"method": "r²SCAN+rVV10", "program": "our DFT code", "energy_above_hull_meV_per_atom": 38, "magnetic_order": "none"}, "notes_on_the_results": {"notes": ["Aligned by the mean electrostatic potential, HSE06's valence-band top lies 0.30 eV below r²SCAN+rVV10's, and its conduction-band bottom 0.28 eV above r²SCAN+rVV10's, whose gap is 1.49 eV with the supercell's settings. These values leave out spin–orbit coupling, which widens the ground state's gap by 0.03 eV. Unless it is said below, a deep level stays put while those edges move, so its depth changes by that edge's shift.", "It isn't clear whether one of its orbitals shifts with a band edge from r²SCAN to HSE06, which leaves its donor level (between 1.66 and 2.07 eV below the conduction-band bottom) unsettled.", "At a charge of −1, it has 3 Pt at 2.49 Å, where S had 3 Pt at 2.39 Å. At a charge of 0, with one unpaired electron, it has 3 Pt at 2.46 Å, where S had 3 Pt at 2.39 Å. At a charge of +1, it has 3 Pt at 2.44 Å, where S had 3 Pt at 2.39 Å.", "At a charge of 0 the defect can capture an electron from the conduction-band bottom, which frees 1.20 eV. The atoms then move, by 2.9 amu^½ Å in mass-weighted distance, and give 0.11 eV to phonons, so the emission peaks at 1.09 eV. By the forces that set off that motion, the phonons' mean energy is 22 meV, and so the Huang–Rhys factor is 4.9. That makes the band 0.12 eV wide at half its height in the cold, and 0.18 eV at 300 K. The two states' parabolas cross 2.7 eV up, which is the classical barrier to capture without light. Any error in HSE06's gap passes into these energies. Stiff modes rule the phonons' mean energy, so the Huang–Rhys factor is a lower bound. In our tests in GaN, this method's emission peaks were 0.15 to 0.9 eV too low.", "These further numbers aren't settled. At a charge of 0 the search for a trapped hole found one that is bound by 0.75 eV, but only 21% of it lies on its leading atom. The distortion that traps the hole costs 0.27 eV, so that its light would peak at 1.05 eV.", "The energy at a charge of +1 turns on whether one of its orbitals shifts with a band edge from r²SCAN to HSE06, so neither that nor its levels are settled. Whether a charge more positive than 0 is stable isn't known, since that turns on an energy that this method can't give.", "These numbers aren't settled, and are only for information. With the Fermi level at the valence-band top, the formation energy came out at 0.96 eV at a charge of +1. Counted from the valence-band top, the runs put the level (+1/0) at 0.42 eV.", "The remaining notes are on the crystal's structure and ground state.", "The crystal lies 38 meV per atom above another structure of this formula, a measured one (COD 1541044) in space group P-3m1."]}, "run_times": {"this_property": ["Our DFT code, r²SCAN single point, 2 runs (3 atoms): 3 s (196 k-points) and 5 s (578 k-points) on 4 vCPUs (AMD EPYC).", "Our DFT code, r²SCAN single point with band energies, 3 runs (3 atoms, 196 k-points): from 3 s (bands at 100 k-points) to 5 s (bands at 70 k-points) on 4 vCPUs (AMD EPYC), summing to 11 s.", "Our DFT code, HSE06 single point with band energies (3 atoms, 196 k-points, bands at 6 k-points): 31 s on 16 vCPUs (AMD EPYC).", "Our DFT code, r²SCAN single point with band energies (3 atoms, 256 k-points, bands at 4 k-points): 5 s on 4 vCPUs (AMD EPYC).", "Our DFT code, r²SCAN DFPT Γ-point phonons, permittivity and Born charges with their ground state (3 atoms, 256 k-points, further k-points of its own for the field's response): 29 s on 4 vCPUs (AMD EPYC).", "pydefect, finite-size charge corrections, 13 runs: 2 to 3 s each on 4 vCPUs, summing to 28 s.", "Its runs, timed or not, include those on the perfect crystal, and any on an element, but not those behind its hull of competing phases."]}}